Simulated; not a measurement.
{"formula": "Sc5NbN6", "space_group": "C2/m", "property": "relaxed structure and formation energy", "method": {"name": "r²SCAN", "program": "dft", "known_error": "On compounds other than oxides and halides in our tests, it missed measured formation enthalpies by 0.06 eV per atom and volumes by 1.6% on average. Its competing phases and elements may have used any of our builds. Put on one zero, their energies agreed within 0.13 meV per atom in nine of ten, but about one magnetic run in fifty ended in another state."}, "notes": ["A learned potential took the relaxation's first steps, and DFT finished it. No distortion of lower symmetry was looked for, except any that an order of spins or orbitals brings, so the crystal may be unstable against one.", "The hull is built from a list of measured and predicted phases of these elements, in the same method. Most of those were relaxed by a learned potential and then loosely by DFT, which in a few left the potential's cell as it was.", "In our tests the cohesive energies of 22 transition metals missed by 0.4 eV per atom on average, and a compound carries its elements' errors in proportion.", "The states at the Fermi level are averaged over about 0.1 eV.", "A label such as Sc1 counts that element's sites, in the structure's order.", "The formation energy is relative to hcp Sc (ferromagnetic in r²SCAN, unlike the real metal; the moments lower that metal by about 40 meV per Sc atom), bcc Nb and N₂ molecules.", "Our list of phases has no other structure of this formula, so none was compared."], "values": {"formation_energy_eV_per_atom": -2.054, "energy_above_hull_meV_per_atom": 23, "cohesive_energy_eV_per_atom": 6.66, "band_gap_eV": 0.0, "states_at_fermi_level_per_eV_per_atom": 0.22, "unenhanced_sommerfeld_coefficient_mJ_per_K2_per_mol_of_atoms": 0.53, "density_g_per_cm3": 4.99, "volume_Å3_per_atom": 11.13, "magnetic_order": "none", "dimensions_of_bonding": 3, "is_polar": false, "nearest_neighbours_Å": {"Nb–N": 2.19, "Sc–N": 2.23}, "neighbours": {"Sc1": "6 N (4 at 2.23 and 2 at 2.28 Å), 10 Sc (2 at 3.15 and 8 at 3.16 Å) and 2 Nb at 3.16 Å [ScN₆ octahedron]", "Sc2": "6 N (2 at 2.23, 2 at 2.24 and 2 at 2.27 Å), 10 Sc (5 at 3.15, 4 at 3.16 and 1 at 3.17 Å) and 2 Nb at 3.16 Å [ScN₆ octahedron]", "Sc3": "6 N (4 at 2.23 and 2 at 2.24 Å), 9 Sc (2 at 3.15 and 7 at 3.16 Å) and 3 Nb at 3.16 Å [ScN₆ octahedron]", "Nb": "6 N at 2.19 Å and 12 Sc at 3.16 Å [NbN₆ octahedron]", "N1": "1 Nb at 2.19 Å and 5 Sc (4 at 2.24 and 1 at 2.28 Å)", "N2": "1 Nb at 2.19 Å and 5 Sc (4 at 2.23 and 1 at 2.27 Å)"}, "lowest_mixture_of_other_formulas": [{"formula": "ScN", "space_group": "Fm-3m", "share_of_atoms": 0.667, "formation_energy_eV_per_atom": -2.18, "structure_is_from": "the Materials Project"}, {"formula": "ScNbN2", "space_group": "P6_3/mmc", "share_of_atoms": 0.333, "formation_energy_eV_per_atom": -1.874, "structure_is_by_analogy": true}], "energy_above_that_mixture_meV_per_atom": 23}, "structure": {"cell": {"a": 5.471, "b": 9.471, "c": 5.47, "beta": 109.46}, "sites": [["Sc", "2a", 0, 0, 0], ["Sc", "4g", 0, 0.3324, 0], ["Sc", "4h", 0, 0.1667, 0.5], ["Nb", "2d", 0, 0.5, 0.5], ["N", "4i", 0.256, 0, 0.7459], ["N", "8j", 0.2451, 0.3368, 0.7452]], "relaxed_in": "r²SCAN", "before_relaxation": {"source": "a calculated one from the Alexandria database", "space_group": "C2/m", "cell": {"a": 5.5, "b": 9.521, "c": 5.495, "beta": 109.49}, "sites": [["Sc", "2a", 0, 0, 0], ["Sc", "4g", 0, 0.3324, 0], ["Sc", "4h", 0, 0.1668, 0.5], ["Nb", "2d", 0, 0.5, 0.5], ["N", "4i", 0.2548, 0, 0.7466], ["N", "8j", 0.2461, 0.3361, 0.746]]}}, "notes_on_the_results": {"notes": ["Through their 6 N, Sc1 and Sc2 each share edges with 10 Sc and 2 Nb, and corners with 4 Sc (Sc–N–Sc 178°) and 2 Nb. Through its 6 N, Sc3 shares edges with 9 Sc and 3 Nb, and corners with 6 Sc (Sc–N–Sc 178°). Through its 6 N, Nb shares edges with 12 Sc, and corners with 6 Sc.", "The relaxed crystal is itself among the listed phases, one from Alexandria.", "No lower state came from starting with parallel or opposed spins."]}, "run_times": {"relaxation_and_ground_state": ["The learned potential PET-MAD, first guess at the structure, which DFT may not use (12 atoms): 10 s on 4 vCPUs (Intel Xeon).", "r²SCAN single point, 10 runs: from 6 s (12 atoms, 252 k-points, light settings) to 1.8 min (24 atoms, 147 k-points, spin-polarised, light settings) on 4 vCPUs, summing to 4.5 min.", "r²SCAN single point, 3 runs: from 10 s (24 atoms, 147 k-points, spin-polarised, light settings) to 13 s (24 atoms, 126 k-points, spin-polarised, light settings) on 16 vCPUs (AMD EPYC), summing to 35 s.", "r²SCAN relaxation, 2 runs (12 atoms, 4 steps): 20 s (288 k-points) and 23 s (9×9×9 k-mesh) on 4 vCPUs.", "r²SCAN single point with band energies (12 atoms, 7×7×7 k-mesh, bands at 476 k-points): 14 s on 16 vCPUs (AMD EPYC).", "Together these used 35 vCPU-minutes."]}}